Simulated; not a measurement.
{"formula": "Fr4PtO4", "space_group": "I4/m", "property": "electric field gradients and quadrupole couplings", "method": {"name": "r²SCAN+rVV10", "program": "dft", "known_error": "In our tests on 74 crystals, none a known magnet or with a U, 83 quadrupole couplings lay typically 10% from the measured ones, but small ones can be far off, and in four salts with nearly degenerate d orbitals Fe's Mössbauer splittings were mostly 1.6 to 3 times too large."}, "notes": ["The gradients are for atoms at rest. Vzz is the tensor's principal value of largest size. A coupling is the size of eQVzz/h, for the isotope's tabulated quadrupole moment Q (Stone, IAEA, INDC(NDS)-0833, 2021).", "Spin–orbit coupling is left out, which can move the gradients at and beside Pt. In our tests it moved some heavy elements' by next to nothing, and Bi's in Bi₂Se₃ by over half.", "We haven't compared a gradient at Fr with measurement, so the known error doesn't cover it.", "The gradients are those of the magnetic state, whose order, uneven filling of the orbitals or slight distortion can give a site a gradient or an asymmetry that the structure's symmetry forbids. Where it makes a site's atoms differ, the largest is given. An NQR line leaves out the hyperfine field of that order, which would split it.", "The remaining notes are on the crystal's structure and ground state.", "Nearly all the compounds of Fr from which the hull is built are copies of like elements' compounds, so a missing competing phase is likelier than usual.", "Without a U, r²SCAN+rVV10 can turn an insulating oxide or halide with moments into a metal.", "The magnetic orders were compared without spin–orbit coupling, which is strong on Pt, and can change which is lowest.", "r²SCAN+rVV10 can give a metal moments that are too large, or that the real one lacks, and can choose the wrong order."], "caution": "Some of these results are doubtful; see the notes after them.", "structure": {"cell": {"a": 8.778, "c": 5.918}, "sites": [["Fr", "8h", 0.2031, 0.3963, 0], ["Pt", "2a", 0, 0, 0], ["O", "8h", 0.068, 0.789, 0]], "relaxed_in": "r²SCAN+rVV10", "starting_structure": "a guess, made by putting other elements into another crystal's structure, with its cell estimated from like compounds, by learned potentials and a fit to DFT's volumes"}, "values": {"sites": {"Fr": {"Vzz_1e21_V_per_m2": 24.3, "asymmetry": 0.08}, "Pt": {"Vzz_1e21_V_per_m2": null}, "O": {"Vzz_1e21_V_per_m2": 7.32, "asymmetry": 0.63, "Vzz_axis": "at right angles to c (towards a neighbouring Pt)", "isotope": "17O", "quadrupole_coupling_size_MHz": 4.53, "highest_NQR_line_MHz": 1.27}}}, "ground_state": {"method": "r²SCAN+rVV10", "program": "dft", "energy_above_hull_meV_per_atom": 0, "magnetic_order": "ferromagnetic", "kind_of_order_is_decided_in_this_method": false}, "notes_on_the_results": {"notes": ["In 10²¹ V/m², Vzz comes out as +14.1 (asymmetry 0.00) at Pt. That isn't given as a value, since it's what is left of large parts that cancel, on which our codes have disagreed.", "By Löwdin's projections, O's p orbital along the axis of Vzz holds 1.59 electrons, and the two across it 1.76 each on average. These counts move charge from anions to cations, so they compare only between sites with like neighbours, and to about 0.03 electron. In our tests an imbalance of under 0.2 electron followed the gradient poorly.", "At Fr, a coarser mesh of k-points may change the gradient by up to a quarter, or by 0.04 × 10²¹ V/m² where it is small.", "The remaining notes are on the crystal's structure and ground state.", "The magnetic order is undecided, since the lowest states are too close to rank with confidence.", "The Pt ions lie on a symmetry axis and, by a rough count from the net moment, may have their d level partly filled. Uniform strains that split it led to no clearly lower state, but no run started from a Jahn–Teller distortion that alternates from ion to ion. So r²SCAN+rVV10 could have missed a gap that needs such a distortion, or an order of the orbitals or charges.", "Spin–orbit coupling takes the ground state's density of states at the Fermi level from 0.36 to 0.44 per eV per atom."]}, "run_times": {"this_property": ["r²SCAN+rVV10 single point with electric field gradients, 2 runs (9 atoms, spin-polarised): 52 s (864 k-points) and 2.2 min (2,048 k-points) on 16 vCPUs (Intel Xeon).", "r²SCAN+rVV10 single point (9 atoms, 384 k-points, spin-polarised): 40 s on 16 vCPUs (Intel Xeon).", "Together these used 60 vCPU-minutes."]}}